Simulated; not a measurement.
{"fragment": "Ir(cod)", "formula": "IrC8H12", "abbreviations": {"cod": "1,5-cyclooctadiene, C8H12"}, "face": "Ir(100)", "about": "Part of a network of reactions for the thermal atomic layer deposition of Ir on itself. The slab was cut from the crystal at rev-vdW-DF2's lattice (a = 3.859 Å), and is 7.7 Å thick, with its lowest 60% of atoms held. In rev-vdW-DF2 its surface energy is 22% above that of the lowest face that was tried, (111). In rev-vdW-DF2's tests of this slab with Cl, CO and an adatom, a finer k-mesh than the energies' moved an energy of adsorption by up to 0.009 eV (0.5%), a wider cell (where the site was the same) by 0.02 eV (0.9%), and more held layers by 0.06 eV (3.3%), where the percentages are of those energies' mean size. This face is as it was cut. A real clean Ir(100) takes on a denser, nearly hexagonal top layer, which many adsorbates undo, and which wasn't calculated.", "method": "Plane-wave PAW DFT. rev-vdW-DF2 made the structures and vibrations, from starts that learned potentials proposed, and r²SCAN+rVV10, optB88-vdW and RPBE are single points on those structures. optB88-vdW is close kin to rev-vdW-DF2, so their agreement shows little, and RPBE has no dispersion, so it binds large fragments too weakly. A star marks what is adsorbed. Each fragment is alone in its cell on a clean face, where a film that grows is crowded and rough. Energies are electronic, with no zero-point energy unless they say so. The slab is Ir80, with its lowest 48 atoms held, in a cell of 1.19 nm² by 27.5 Å, with a dipole correction. Its k-mesh is 2×2 shifted for structures and 3×3 shifted for energies, which are extrapolated from a Gaussian smearing of 0.2 eV. Each energy had a search for lower electronic states. rev-vdW-DF2's also tested for a magnet, and the other methods have spin only where it found one. Free molecules and solids were relaxed in rev-vdW-DF2 too, in cells and meshes of their own, and each method has one cutoff for them and the slab. Atoms count as bonded within 1.22 times the sum of their covalent radii plus 0.1 Å, and hollows of different stacking aren't told apart. Wavenumbers are with the slab held still, so by the reduced mass the stretch of a bond to one of its atoms is too low, by up to about half where that atom is much the lighter.", "search": "The learned potential PET-MAD relaxed 112 starts, which were made by docking it at random sites. It then tried 96 changes to the lowest. Another learned potential relaxed 144 more starts. DFT relaxed 4 of the proposed structures.", "known_errors": ["Against 9 binding energies of H, O and small molecules on Ru, Rh and Ir, derived from measurements, the mean absolute error was 0.33 eV (29% of the mean size) in rev-vdW-DF2, 0.49 (43%) in r²SCAN+rVV10, 0.33 (29%) in optB88-vdW and 0.29 (25%) in RPBE. In rev-vdW-DF2, all of them were too strong. RPBE's error is mostly that of NH₃ and two alkanes, which it binds too weakly or not at all. In rev-vdW-DF2, 7 differences between them of over 0.2 eV (0.61 on average) were 25% off, and 100% had the right sign. So rev-vdW-DF2 missed our pass mark (0.2 eV and 25%, with differences under 50% off and 85% right in sign). Trends between faces are barely tested. No measured case had a halogen, a precursor or a large ligand, or was on Mo or a compound.", "In all 26 whole reactions that were checked against tabulated enthalpies (of metal halides, carbonyls and RuO₄), all four methods put the way from the gaseous precursor to the film too far uphill, by a mean 1.6 to 1.9 eV a molecule (47% to 57% of the mean size). Their spread doesn't show this error, and how it's shared among the steps is unknown.", "A random 75 early fragments were searched again, about three times as hard and from another seed. In rev-vdW-DF2 that found a state over 0.1 eV lower (3% of a mean formation energy) in 6 of them, by at most 0.8 eV. The larger ones among them had had about 50 to 65 starts on PET-MAD, where later ones have 112."], "first_starts_that_became_something_else_on_PET-MAD": {"Ir(cyclo[CCH2CH2CHCHCH2CH2CH])* + H*": 6, "Ir(cyclo[CH2CH2CHCHCH2CHCHCH])* + H*": 2, "Ir([CH]1[CH2][CH2][CH]2[CH][CH2][CH2][CH]12)*": 2, "IrH(cyclo[CH2CH2CHCHCH2CHCHCH])*": 2, "others": 5}, "formation_energy_eV": {"reaction": "Ir(solid) + 8 CH4(g) → Ir(cod)* + 10 H2(g)", "rev-vdW-DF2": 5.73, "r²SCAN+rVV10": 6.38, "optB88-vdW": 5.64, "RPBE": 8.03, "range": "2.39 eV, 37% of their mean size (0.74 eV without RPBE)", "signs": "agree"}, "in_rev-vdW-DF2": {"bonded": "Ir to 4 Ir", "bonds_to_the_slab_Å": {"Ir1–Ir(s)": [2.63, 2.63, 2.64, 2.65]}, "own_bonds_Å": {"Ir1–C2": 2.19, "Ir1–C4": 2.21, "C2–C4": 1.42, "C4–C6": 1.52, "C6–C9": 1.54, "Ir1–C12": 2.19, "C9–C12": 1.51, "Ir1–C14": 2.21, "C12–C14": 1.42, "C14–C16": 1.52, "C2–C19": 1.51, "C16–C19": 1.54}, "bader_charge_e": 0.28, "bader_charges_e": {"Ir1": 0.23, "C2": -0.09, "C4": -0.09, "C6": 0.05, "C9": 0.05, "C12": -0.09, "C14": -0.09, "C16": 0.05, "C19": 0.05}, "work_function_eV": {"clean": 5.81, "with_it": 4.67}, "d_band_centre_of_the_bonded_atoms_when_clean_eV": -2.02, "largest_move_of_a_slab_atom_Å": 0.05, "wavenumbers_cm-1": "28 50 56 69 103 111 166 172 223 243 300 325 357 418 451 483 526 664 672 766 773 814 814 834 852 872 938 953 970 974 989 1053 1074 1141 1155 1166 1200 1211 1219 1280 1285 1318 1321 1352 1355 1409 1416 1436 1444 1447 1466 2895 2896 2950 2956 2960 2960 2987 2993 2997 2997 3019 3022", "poses_and_their_eV_above_it_on_the_structures_mesh": [["Ir to 4 Ir", 0.0], ["Ir to 4 Ir; C to 1 Ir", 0.47], ["Ir to 4 Ir; C to 1 Ir (×2)", 0.79]], "structure_Å": "Ir1 0.00 0.00 1.83; C2 -0.49 1.56 3.29; H3 -0.81 2.45 2.74; C4 -1.44 0.51 3.42; H5 -2.40 0.66 2.91; C6 -1.46 -0.50 4.55; H7 -1.04 -0.05 5.46; H8 -2.51 -0.75 4.78; C9 -0.71 -1.80 4.18; H10 -1.40 -2.47 3.65; H11 -0.40 -2.34 5.09; C12 0.48 -1.57 3.28; H13 0.81 -2.46 2.73; C14 1.43 -0.52 3.43; H15 2.39 -0.67 2.92; C16 1.44 0.48 4.56; H17 2.48 0.73 4.80; H18 1.01 0.03 5.47; C19 0.69 1.78 4.20; H20 0.36 2.31 5.12; H21 1.38 2.47 3.68; Ir(s) -1.38 -1.38 0.04; Ir(s) -1.37 1.36 0.03; Ir(s) 1.37 -1.36 0.03; Ir(s) 1.38 1.38 0.04"}, "run_times": ["a search for a fragment's poses with the learned potential PET-MAD (101 atoms): 567 s on 16 vCPUs (Intel Xeon).", "relaxations with a learned potential, and not DFT (101 atoms): 26 s on one shared H100.", "rev-vdW-DF2 relaxation of a slab, 5 runs (80 to 101 atoms): 58 to 1,046 s each on 16 vCPUs (AMD EPYC, Intel Xeon).", "rev-vdW-DF2 single point on a slab, with a search for lower electronic states, 3 runs (80 to 101 atoms): 70 to 1,296 s each on 16 vCPUs (AMD EPYC, Intel Xeon).", "r²SCAN+rVV10 single point on a slab, with a search for lower electronic states, 2 runs (80 to 101 atoms): 261 to 828 s each on 16 vCPUs (AMD EPYC, Intel Xeon).", "optB88-vdW single point on a slab, with a search for lower electronic states, 2 runs (80 to 101 atoms): 65 to 183 s each on 16 vCPUs (AMD EPYC, Intel Xeon).", "RPBE single point on a slab, with a search for lower electronic states, 2 runs (80 to 101 atoms): 49 to 64 s each on 16 vCPUs (AMD EPYC).", "rev-vdW-DF2 force constants of an adsorbate by finite differences in the DFT code, 4 runs (101 atoms): 933 to 1,438 s each on 16 vCPUs (AMD EPYC, Intel Xeon)."]}